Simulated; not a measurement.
{"formula": "Rb3ScNp2Te6", "space_group": "C2/m", "property": "band gap", "method": {"name": "HSE06, without phonons or spin–orbit coupling", "program": "dft", "known_error": "We have no test on such magnets, and in our tests on four magnetic dioxides of actinides HSE06 missed the measured gap by 0.3 eV on average."}, "notes": ["The least direct gap is taken within one spin.", "Spin–orbit coupling, which is left out, splits the 5f bands of neptunium, and may change this gap markedly.", "HSE06 with spin–orbit coupling isn't set up here for magnets.", "Coordinates of k are in the reciprocal axes of the conventional cell.", "The remaining notes are on the crystal's structure and ground state.", "A partly filled 5f shell has several states in r²SCAN, and a calculation can end in one that is up to 0.1 eV per atom above the lowest, with another gap and another ranking of the magnetic orders.", "The ground state's moments on neptunium are the spins alone, without the orbital moments that spin–orbit coupling brings. The real moments on neptunium, and their order, may be quite different, or they may vanish.", "Spin–orbit coupling, which is left out, splits the 5f bands of neptunium, and may change the band gap markedly.", "r²SCAN+rVV10 can choose the wrong magnetic order, or give one to a crystal that really has none."], "caution": "Some of these results are doubtful; see the notes after them.", "structure": {"cell": {"a": 7.803, "b": 13.556, "c": 8.818, "beta": 107.35}, "sites": [["Rb", "2a", 0, 0, 0], ["Rb", "4g", 0, 0.3279, 0], ["Sc", "2d", 0, 0.5, 0.5], ["Np", "4h", 0, 0.1656, 0.5], ["Te", "4i", 0.2512, 0, 0.7028], ["Te", "8j", 0.2245, 0.3419, 0.7003]], "relaxed_in": "r²SCAN+rVV10", "starting_structure": "a calculated one from the Alexandria database"}, "values": {"band_gap_eV": 1.34, "gap_type": "indirect", "valence_top_at": "Γ", "conduction_bottom_at": "zone-boundary point k = (0, 1, 0)", "least_direct_gap_eV": 1.83, "least_direct_gap_at": "zone-boundary point k = (0, 1, 0)", "band_gap_with_spin_orbit_eV": null}, "ground_state": {"method": "r²SCAN+rVV10", "program": "dft", "energy_above_hull_meV_per_atom": 11, "band_gap_eV": 0.71, "magnetic_order": "ferromagnetic", "kind_of_order_is_decided_in_this_method": false}, "notes_on_the_results": {"notes": ["Both edges belong to the majority spin.", "HSE06's state is the lower of two that were found with the d or f orbitals filled differently, by 15 meV per atom.", "The remaining notes are on the crystal's structure and ground state.", "The magnetic order is undecided, since the states that were compared may fill their orbitals differently.", "The gap depends on the magnetic order: on the k-points of the final runs in r²SCAN+rVV10, an order with opposed spins at +2.3 meV per Np has a gap about 0.3 eV wider than the given order's."]}, "run_times": {"this_property": ["HSE06 single point with band energies (12 atoms, 3×3×3 k-mesh, bands at 8 k-points, spin-polarised): 23 min on 16 vCPUs (Intel Xeon).", "HSE06 single point with band energies (12 atoms, 3×3×3 k-mesh, bands at 8 k-points, spin-polarised): 9.7 min on 32 vCPUs (Intel Xeon).", "PBEsol+U single point, 2 runs (12 atoms, 8 k-points, spin-polarised): 23 s to 3.8 min each on 4 vCPUs (Intel Xeon).", "PBEsol+U search for the lowest filling of the orbitals (12 atoms, 8 k-points, spin-polarised, light settings): 3.0 min on 4 vCPUs (Intel Xeon).", "Together these used 12 vCPU-hours."]}}